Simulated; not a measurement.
{"formula": "GaPO2S2", "space_group": "C2", "property": "infrared spectrum", "method": {"name": "r²SCAN, from the harmonic vibrations at Γ and the Born charges", "program": "dft", "known_error": "In our tests of r²SCAN on 200 measured infrared and Raman lines of 41 crystals, half of the frequencies were within 1.6% and nine in ten within 7%, soft ones worst, but no intensity was compared with a measurement."}, "notes": ["By symmetry, the optical modes are 7A + 8B, seen in both Raman and infrared spectra.", "Only a few kinds of bond are examined in naming a mode's motion, so it may also stretch others.", "The lines are at their harmonic, transverse frequencies. Stability away from Γ wasn't calculated. Intensities are areas, averaged over directions and for a mole of the formula as it's written. A relative one has the largest as 100. Brackets give the direction of the field that is absorbed. Only the main shares of the kinetic energy are given.", "The remaining notes are on the crystal's structure and ground state.", "The gap in r²SCAN is typically 20 to 30% too narrow, by our tests."], "caution": "Some of these results are doubtful; see the notes after them.", "values": {"infrared_active_lines": 15, "strongest_line_cm-1": 964, "its_intensity_km_per_mol": 1072, "total_intensity_km_per_mol": 3964, "highest_polar_longitudinal_frequency_cm-1": 1091, "lines": [{"frequency_cm-1": 72, "symmetry": "B (⊥ b)", "relative_intensity": 0, "raman_active": true, "kinetic_energy": "S 84%"}, {"frequency_cm-1": 162, "symmetry": "A (∥ b)", "relative_intensity": 5, "raman_active": true, "kinetic_energy": "S 75%, Ga 24%"}, {"frequency_cm-1": 168, "symmetry": "B (⊥ b)", "relative_intensity": 6, "raman_active": true, "kinetic_energy": "O 70%"}, {"frequency_cm-1": 234, "symmetry": "B (⊥ b)", "relative_intensity": 6, "raman_active": true, "kinetic_energy": "Ga 48%, S 23%, P 17%"}, {"frequency_cm-1": 259, "symmetry": "A (∥ b)", "relative_intensity": 15, "raman_active": true, "kinetic_energy": "O 43%, Ga 30%, S 19%"}, {"frequency_cm-1": 294, "symmetry": "B (⊥ b)", "relative_intensity": 19, "raman_active": true, "kinetic_energy": "Ga 37%, O 32%, S 19%"}, {"frequency_cm-1": 308, "symmetry": "A (∥ b)", "relative_intensity": 0, "raman_active": true, "kinetic_energy": "S 87%"}, {"frequency_cm-1": 424, "symmetry": "A (∥ b)", "relative_intensity": 6, "raman_active": true, "kinetic_energy": "O 65%, S 28%", "motion": "bends PO₂ groups"}, {"frequency_cm-1": 437, "symmetry": "B (⊥ b)", "relative_intensity": 11, "raman_active": true, "kinetic_energy": "S 62%, O 15%"}, {"frequency_cm-1": 448, "symmetry": "A (∥ b)", "relative_intensity": 12, "raman_active": true, "kinetic_energy": "O 63%, S 30%", "motion": "turns PO₂ groups"}, {"frequency_cm-1": 531, "symmetry": "B (⊥ b)", "relative_intensity": 22, "raman_active": true, "kinetic_energy": "O 69%", "motion": "turns PO₂ groups"}, {"frequency_cm-1": 549, "symmetry": "A (∥ b)", "relative_intensity": 7, "raman_active": true, "kinetic_energy": "P 46%, S 30%, O 20%"}, {"frequency_cm-1": 570, "symmetry": "B (⊥ b)", "relative_intensity": 73, "raman_active": true, "kinetic_energy": "P 67%, S 31%"}, {"frequency_cm-1": 964, "symmetry": "A (∥ b)", "relative_intensity": 100, "raman_active": true, "kinetic_energy": "O 80%, P 20%", "motion": "stretches P–O symmetrically"}, {"frequency_cm-1": 1033, "symmetry": "B (⊥ b)", "relative_intensity": 86, "raman_active": true, "kinetic_energy": "O 61%, P 39%", "motion": "stretches P–O antisymmetrically"}]}, "structure": {"cell": {"a": 7.231, "b": 8.285, "c": 4.821, "beta": 128.29}, "sites": [["Ga", "2a", 0, 0, 0], ["P", "2b", 0, 0.2369, 0.5], ["O", "4c", 0.1255, 0.1356, 0.8394], ["S", "4c", 0.2332, 0.3713, 0.49]], "relaxed_in": "r²SCAN", "starting_structure": "a calculated one from the Open Quantum Materials Database"}, "ground_state": {"method": "r²SCAN", "program": "dft", "energy_above_hull_meV_per_atom": 77, "magnetic_order": "none"}, "notes_on_the_results": {"notes": ["The second strongest line, at 1033 cm⁻¹, is 86% as strong as the strongest, so a small error could make them change places.", "The Born charges, as means over directions and each element's atoms, are 2.97 for Ga, 3.48 for P, −2.06 for O and −1.17 for S. A line's dipole needn't follow from the mean Born charges, since their principal values run from 2.34 to 3.37 for Ga, from 2.47 to 4.28 for P, from −3.51 to −1.17 for O and from −2.24 to −0.60 for S."]}, "run_times": {"this_property": ["r²SCAN DFPT Γ-point phonons, permittivity and Born charges with their ground state (6 atoms, 80 k-points, further k-points of its own for the field's response): 21 s on 16 vCPUs (Intel Xeon)."]}}